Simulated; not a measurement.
{"formula": "KTlO2", "space_group": "R-3m", "property": "point defect", "of": {"defect": "O vacancy"}, "method": {"name": "HSE06 supercell at one k-point, with the atoms held where r²SCAN left them after a search in PBEsol, and corrected for its size", "program": "VASP 6.6.1, with our DFT code for the band gap and the permittivities, and pydefect 0.10.1 for the correction", "known_error": "Seven anion vacancies' levels were 0.5 eV from measured ones on average."}, "notes": ["Charges from +2 to 0 were calculated, in a supercell of 64 atoms whose images lie 10.0 Å apart. There, at one mean-value k-point, away from Γ, VASP relaxed five defect structures with PBEsol, and then, with r²SCAN, the best at each charge that the defect held. A relaxation stops, often at its first step in the second functional, once it is predicted to gain under 4 meV more in the first or 8 meV in the second, and that gain is counted. One that runs out of steps may have up to 50 meV left. The size correction (after Kumagai and Oba) uses a static permittivity of 7.9 to 15.1 by axis.", "The remaining notes are on the crystal's structure and ground state.", "The gap in r²SCAN is typically 20 to 30% too narrow, by our tests."], "caution": "Some of these results are doubtful; see the notes after them.", "structure": {"cell": {"a": 3.449, "c": 18.302}, "sites": [["K", "3a", 0, 0, 0], ["Tl", "3b", 0, 0, 0.5], ["O", "6c", 0, 0, 0.232]], "relaxed_in": "r²SCAN", "starting_structure": "a calculated one from the Materials Project"}, "values": {"host_band_gap_eV": 2.08, "stable_charges": null, "transition_levels": [{"charges": "+2/+1", "above_valence_band_eV": null, "below_conduction_band_eV": null}, {"charges": "+1/0", "above_valence_band_eV": null, "below_conduction_band_eV": null}]}, "ground_state": {"method": "r²SCAN", "program": "our DFT code", "energy_above_hull_meV_per_atom": 0, "magnetic_order": "none"}, "notes_on_the_results": {"notes": ["VASP then ran HSE06 on two of the defect's structures and on the perfect cell, with the atoms held. Those are the states that were stable in r²SCAN or might become so, and the hybrid hasn't tested any other charge. The valence-band top is the perfect cell's highest level, moved by r²SCAN's step from its k-point to the true top, and the gap of 2.1 eV is HSE06's by our DFT code. These values leave out spin–orbit coupling, which narrows the ground state's gap by 0.05 eV.", "As the Fermi level rises through the gap, the defect's charge seems to go from +2 to +1, then 0. (+2/+1) isn't settled: at a charge of +1, the search for a trapped electron found only one that has at most a quarter of its orbital on any one atom, and whose depth this method can't give. Such a carrier can still be a small polaron that one atom shares with its neighbours. By r²SCAN or r²SCAN+rVV10, with the self-interaction taken out, most that we examined had over two thirds of their orbital on seven atoms. (+1/0) isn't settled: at a charge of +1, the search for a trapped electron found only one that has at most a quarter of its orbital on any one atom, and whose depth this method can't give. It isn't known whether the defect can turn negative.", "Counting from the valence-band top, the study from r²SCAN's energies, in the same gap, has (+2/0) unsettled at 1.91 eV. Not all of that study's levels are settled.", "At a charge of +2, its 3 nearest Tl (at first 2.32 Å away) move about 0.2 Å outwards, and its 3 nearest K (at first 2.72 Å away) move about 0.05 Å outwards.", "These further numbers aren't settled. By HSE06's own states, at +2 and 0, (+2/0) lies 0.05 eV below the conduction-band bottom."]}, "run_times": {"this_property": ["Our DFT code, r²SCAN single point (4 atoms, 196 k-points): 5 s on 4 vCPUs (AMD EPYC).", "Our DFT code, HSE06 single point (4 atoms, 256 k-points): 10 s on 16 vCPUs (AMD EPYC).", "Our DFT code, r²SCAN single point with band energies (4 atoms, 432 k-points, bands at 4 k-points): 5 s on 4 vCPUs (AMD EPYC).", "Our DFT code, r²SCAN DFPT Γ-point phonons, permittivity and Born charges with their ground state (4 atoms, 432 k-points, further k-points of its own for the field's response): 13 s on 16 vCPUs (AMD EPYC).", "pydefect, finite-size charge corrections, 9 runs: 2 to 3 s each on 4 vCPUs, summing to 20 s.", "Its runs, timed or not, include those on the perfect crystal, and the semilocal search for the defect's structures."]}}